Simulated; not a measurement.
{"formula": "La2RhAgC", "space_group": "P4/mmm", "property": "optical response and colour of a metal", "method": {"name": "r²SCAN", "program": "dft", "known_error": "In our tests on 21 metals, its reflectance near 633 nm missed the measured one by 4 percentage points in the median, but by 19 to 28 in copper, TiN and AuAl₂, and in an earlier test by 38 in VN."}, "notes": ["The spectrum is that of independent particles, without local fields or spin–orbit coupling. The free electrons' damping isn't calculated, but taken as 0.1 eV. The transitions between bands are smeared by 0.1 eV, and their lifetimes, which would smooth peaks and dips, are left out.", "A reflectance is a flat surface's at normal incidence, and the colour is that of its mirror reflection in daylight. They and ε are means over polarisations. The film is free-standing and has that mean ε, and the sunlight is AM1.5G. The sphere is far smaller than the wavelength, and a value for a range is a mean over photon energy.", "r²SCAN puts the filled d bands of Ag too high, so any transitions from them begin too low, in a true metal by some tenths of an eV. r²SCAN misplaces the f levels of La, so the transitions from or to them are unreliable.", "The lowest plasmon is taken as the first energy at which ε₁ rises through zero with an ε₂ under 2, or under 5 if that zero is sharp. The strongest peak of energy loss can lie far higher."], "values": {"unscreened_plasma_energy_of_free_electrons_eV": 3.88, "least_unscreened_plasma_energy_over_polarisations_eV": 3.66, "polarisation_of_plasmon_and_onset": "along c", "lowest_plasmon_eV": 7.75, "interband_onset_eV": null, "reflectance_percent": {"450 nm": 48, "550 nm": 58, "633 nm": 55, "650 nm": 54}, "permittivity_at_633_nm": {"ε1": -1.9, "ε2": 18}, "interband_ε2": {"0.5 eV": 38, "0.75 eV": 21, "1 eV": 19, "1.25 eV": 18, "1.5 eV": 19, "2 eV": 18, "3 eV": 6.2, "5 eV": 6.0}, "plasmonic_quality_−ε1/ε2_at_633_nm": 0.1, "colour_CIELAB": {"L*": 80, "a*": -4, "b*": 9, "C*": 10}, "sunlight_absorbed_by_an_opaque_piece_percent": 47, "daylight_through_a_10_nm_film_percent": 30, "width_of_hyperbolic_range_eV": 0.0, "absorption_of_a_small_sphere_in_water_um2_per_um3": {"400 to 700 nm": 24, "700 to 1350 nm": 6.3}, "mean_interband_ε2_from_800_to_2500_nm": 21}, "structure": {"cell": {"a": 5.375, "c": 3.88}, "sites": [["La", "2e", 0, 0.5, 0.5], ["Rh", "1a", 0, 0, 0], ["Ag", "1c", 0.5, 0.5, 0], ["C", "1b", 0, 0, 0.5]], "relaxed_in": "r²SCAN", "starting_structure": "a calculated one from the Alexandria database"}, "ground_state": {"method": "r²SCAN", "program": "dft", "energy_above_hull_meV_per_atom": 87, "magnetic_order": "none"}, "notes_on_the_results": {"notes": ["The free electrons' plasma energy is 3.88 eV (3.7 across c and 4.3 along c). The plasmon is given for light polarised along c, where the crystal conducts best. That polarisation's ε₁ first rises through zero at 1.23 eV, but with an ε₂ of 28 that is too damped to count as a plasmon. The lowest zero that is sharp, or has little loss, is the plasmon at 7.75 eV. By axis, the lowest plasmons are: none under 8 eV (a zero at 0.86 eV is too damped) across c and 7.75 eV (a zero at 1.23 eV is too damped) along c.", "Up to 8 eV, the mean ε₂ of the transitions between bands has a local peak of 8.4 at 3.6 eV. For light polarised along c, the ε₂ of the transitions between bands is already over 1 at 0.3 eV, the lowest energy that is looked at, so no onset is given. A clear window, in which it stays under 1 just above the plasmon, is looked for only where the plasmon lies under 5 eV.", "At 633 nm, by axis, ε is 5.0 + 17i across c and −16 + 22i along c. Depending on the polarisation, it reflects 46% across c and 71% along c, a contrast of 25 points.", "Between 0.5 and 5 eV, a small sphere of it in water absorbs with its most prominent peak at 2.96 eV, where its cross-section for each volume is 47 μm² per μm³ and ε is −2.6 + 4.5i for the polarisation that absorbs most. By 5 eV that cross-section has risen further, to 74. The sphere's plasmon needs ε₁ near −3.5 and a small ε₂.", "From 1.41 eV to 2.19 eV, ε₁ is negative for one polarisation and positive for another, and that is the widest of several such stretches. But to count as hyperbolic it has to be larger in size than ε₂ in both, and no such range is 0.05 eV wide. Within that stretch it comes nearest at 1.75 eV, where ε is 7.8 + 17i across c and −12 + 27i along c."]}, "run_times": {"this_property": ["r²SCAN single point with independent-particle optics (5 atoms, 504 k-points, 252-point k-mesh for the optics, 95 bands, k·p interpolation between the k-points): 43 s on 4 vCPUs (AMD EPYC)."]}}